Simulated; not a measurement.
{"formula": "La2O2(O2)", "space_group": "C2/m", "property": "point defect", "of": {"defect": "S on O's site", "site": ["O", "4i", 0.4271, 0, 0.5728]}, "method": {"name": "r²SCAN supercell at one k-point, searched from several starting structures in PBEsol, corrected for its size, and set against HSE06's band edges", "program": "VASP 6.6.1, with our DFT code for the band edges and the permittivity, and pydefect 0.10.1 for the correction", "known_error": "This sort of defect wasn't checked systematically, but donors' levels deeper than 0.1 eV were 0.4 eV from measured ones on average, and anion vacancies' 0.6 eV; formation energies were 0.5 eV off for Schottky and Frenkel pairs, nearly all in halides, and a like calculation of neutral oxygen vacancies was 0.8 eV off."}, "notes": ["Each charge's spin was chosen at a k-point that splits degenerate levels, and in PBEsol unless another came close there, so a higher one may be the true one. An electron that might trap itself beside it wasn't sought. Only the nearest neighbours are listed, so longer bonds may be left out.", "The remaining notes are on the crystal's structure and ground state.", "The gap in r²SCAN is typically 20 to 30% too narrow, by our tests."], "caution": "Some of these results are doubtful; see the notes after them.", "structure": {"cell": {"a": 6.811, "b": 4.126, "c": 6.684, "beta": 97.84}, "sites": [["La", "4i", 0.2009, 0, 0.2312], ["O", "4i", 0.1533, 0, 0.8614], ["O", "4i", 0.4271, 0, 0.5728]], "relaxed_in": "r²SCAN", "starting_structure": "a calculated one from the Open Quantum Materials Database"}, "values": {"stable_charges": null, "transition_levels": null, "formation_energy_with_fermi_level_at_valence_band_top_eV": null, "formation_energy_with_fermi_level_in_mid_gap_eV": null}, "ground_state": {"method": "r²SCAN", "program": "our DFT code", "energy_above_hull_meV_per_atom": 0, "magnetic_order": "none"}, "notes_on_the_results": {"notes": ["Charges from +2 to −2 were calculated, in a supercell of 54 atoms whose images lie 9.8 Å apart. There, at one mean-value k-point, away from Γ, VASP relaxed 17 defect structures with PBEsol, and then, with r²SCAN, the best at each charge that the defect held. A relaxation stops, often at its first step in the second functional, once it is predicted to gain under 4 meV more in the first or 8 meV in the second, and that gain is counted. One that runs out of steps may have up to 50 meV left. The size correction (after Kumagai and Oba) uses a static permittivity of 14.8 to 16.6 by axis. Of two sites it is on the one that is lowest at a charge of 0, by 2.30 eV in PBEsol. Its other charges were started only there, and on another site its levels may differ.", "The band edges are HSE06's, by our DFT code, 5.3 eV apart. Aligned by the mean electrostatic potential, HSE06's valence-band top lies 0.82 eV below r²SCAN's, and its conduction-band bottom 0.51 eV above r²SCAN's, whose gap is 3.95 eV with the supercell's settings. Unless it is said below, a deep level stays put while those edges move, so its depth changes by that edge's shift.", "The defect's levels aren't settled, since not every starting structure settled in the search for a distortion that traps a hole there.", "What follows is what came out all the same, and none of it is settled. As the Fermi level rises through the gap, the defect's charge goes from +2 to +1, then 0, then −2. (+2/+1) lies 0.59 eV above the valence-band top and 4.69 eV below the conduction-band bottom. (+1/0) lies 0.98 eV above the valence-band top and 4.30 eV below the conduction-band bottom. (0/−2) lies 2.16 eV above the valence-band top and 3.12 eV below the conduction-band bottom. It takes more than one electron at once (negative U), and there the charge −1 lies 0.12 eV higher.", "At a charge of 0, it has 1 O at 1.66 Å, where O had 1 O at 1.48 Å. At a charge of +1, with one unpaired electron and 59% of the atoms' spin on one S and one O, it has 1 O at 1.58 Å, where O had 1 O at 1.48 Å. At a charge of +2, with two unpaired electrons and 63% of the atoms' spin on one S and three O, it has 1 O at 1.57 Å, where O had 1 O at 1.48 Å. At a charge of −2, it has 1 O at 1.66 Å, where O had 1 O at 1.48 Å.", "Formation energy, not settled: 7.07 eV with the Fermi level in mid-gap (6.47 eV at the valence-band top and 1.79 eV at the conduction-band bottom), with chemical potentials, counted from the elements at 0 K, of −6.92 eV for S and −0.43 eV for O, in equilibrium with solid La₂O₃ from the Materials Project and solid La₂O₂(SO₄) from the Materials Project. By these energies the crystal can't form from O₂ at 1000 K and 1 bar (−1.10 eV for O), so the growth that needs the least of that gas is taken, whether or not it is the best.", "At a charge of 0 the defect can capture an electron from the conduction-band bottom, which frees 3.00 eV. Its luminescence isn't settled, since its levels aren't, so these numbers are only for information. The atoms then move, by 3.8 amu^½ Å in mass-weighted distance, and give 2.81 eV to phonons, so the emission peaks at 0.19 eV. Of that relaxation, 0.30 eV is the correction for the cell's size, mostly for the ions' polarisation beyond it. The motion and its forces are only those within the cell. By the forces that set off that motion, the phonons' mean energy is 25 meV, and so the Huang–Rhys factor is 112. That makes the band 0.62 eV wide at half its height in the cold, and 0.93 eV at 300 K. The two states' parabolas cross 0.00 eV up, which is the classical barrier to capture without light. Any error in HSE06's gap passes into these energies. This capture is at the level (0/−1), 2.28 eV above the valence-band top and 3.00 eV below the conduction-band bottom. That isn't among the levels above, since the state at a charge of −1 misses being stable by 0.12 eV where it comes nearest. In that state, with one unpaired electron and 89% of the atoms' spin on two O, it has 1 O at 1.66 Å, where O had 1 O at 1.48 Å.", "Much of the conduction-band bottom lies on La, whose 4f levels r²SCAN misplaces, so the defect's levels are less sure than usual. Not every starting structure settled in the search for a distortion that traps a hole at a charge of 0, so a lower state at a charge of +1 may have been missed.", "These further numbers aren't settled. At a charge of +1 the search for a trapped hole found one that is bound by 1.03 eV, but its atoms hadn't come to rest. The distortion that traps the hole costs 0.91 eV, so that its light would peak at 3.34 eV."]}, "run_times": {"this_property": ["Our DFT code, r²SCAN single point (6 atoms, 108 k-points): 2 s on 4 vCPUs (AMD EPYC 9R45).", "Our DFT code, HSE06 single point with band energies (6 atoms, 64 k-points, bands at 7 k-points): 46 s on 16 vCPUs (AMD EPYC).", "Our DFT code, r²SCAN single point with band energies (6 atoms, 243 k-points, bands at 4 k-points): 5 s on 4 vCPUs (AMD EPYC 9R45).", "Our DFT code, r²SCAN DFPT Γ-point phonons, permittivity and Born charges with their ground state (6 atoms, 108 k-points, further k-points of its own for the field's response): 23 s on 4 vCPUs (Intel Xeon 6975P-C).", "pydefect, finite-size charge corrections, 29 runs: 2 to 5 s each on 4 vCPUs (AMD EPYC), summing to 90 s.", "Its runs, timed or not, include those on the perfect crystal, and any on an element, but not those behind its hull of competing phases."]}}